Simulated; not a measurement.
{"formula": "La6SiP4", "space_group": "Cmcm", "property": "surface energy and work function", "of": {"face": "(0 0 1)", "terminations": ["La, with P at 0.80 Å beneath it as cut", "LaSi, with La at 1.84 Å beneath it as cut"]}, "method": {"name": "r²SCAN+rVV10 on a slab", "program": "dft", "known_error": "In our r²SCAN tests on four faces of Fe and Ni, work functions were 0.25 to 1.0 eV too low, and Fe's mean surface energy matched measurement; other magnets' are untested."}, "notes": ["The slab was started in the crystal's magnetic order, and no other was tried at the face.", "The surface stress is rough: in our test on one face of a metal, it went from 0.8 to 1.9 N/m with the mesh and the thickness.", "The cut breaks 6.7 La–Si (3.24 Å), 3.4 La–La (3.68 Å) and 3.4 La–P (2.93 Å) bonds per nm², besides 3.4 La–Si (3.92 Å) contacts, for the two new faces together.", "The slab's two sides differ, so its energy and stress are their means, and any pair of numbers is in the order of the terminations.", "The slab is bare and stoichiometric. A learned potential (PET-OMat) chose its cut and starting positions, from which r²SCAN+rVV10 relaxed it, with its middle held. A reconstruction may have been missed, and no other thickness was tried."], "caution": "The crystal's structure or ground state is in some doubt; see the notes after the results.", "values": {"mean_surface_energy_J_per_m2": 0.94, "work_function_eV": [2.59, 2.51], "mean_tensile_surface_stress_averaged_over_directions_N_per_m": 0.0, "outer_atoms_move_out_from_slab_middle_A": [{"La": -0.11}, {"La": -0.03, "Si": -0.62}]}, "structure": {"cell": {"a": 4.266, "b": 13.978, "c": 21.474}, "sites": [["La", "4a", 0, 0, 0], ["La", "4c", 0, 0.1813, 0.25], ["La", "8f", 0, 0.2751, 0.5828], ["La", "8f", 0, 0.4528, 0.1644], ["Si", "4c", 0, 0.8374, 0.25], ["P", "8f", 0, 0.0896, 0.1273], ["P", "8f", 0, 0.3623, 0.0431]], "relaxed_in": "r²SCAN+rVV10", "starting_structure": "a calculated one from the Alexandria database", "slab": {"atoms": 22, "thickness_A": 21.5, "surface_cell": {"a": 4.27, "b": 7.31, "gamma": 73.0}}}, "ground_state": {"method": "r²SCAN+rVV10", "program": "dft", "energy_above_hull_meV_per_atom": 3, "magnetic_order": "ferromagnetic", "kind_of_order_is_decided_in_this_method": false}, "notes_on_the_results": {"notes": ["Another cut of this face gives 0.97 J/m².", "The remaining notes are on the crystal's structure and ground state.", "The magnetic order is undecided, since a rougher run with opposed spins, which are slight within the atomic spheres, ended near or below parallel spins and wasn't followed up. DFT often gives a metal weak moments that the real one lacks, so this one's may not be real."]}, "run_times": {"this_property": ["The learned potential PET-OMat, first guess at the structure, which DFT may not use (22 atoms): 12 s on 4 vCPUs (AMD EPYC).", "The learned potential PET-OMat, screening and relaxations of candidate slabs, 4 runs: from 7 s (at most 96 atoms) to 5.3 min (at most 96 atoms, 13 faces) on 16 vCPUs, summing to 9.4 min.", "r²SCAN+rVV10 relaxation in a fixed cell, 3 runs (spin-polarised, cell with vacuum): from 3.8 min (22 atoms, 45 k-points, 5 steps) to 8.7 min (44 atoms, 27 k-points, 5 steps) on 16 vCPUs (Intel Xeon), summing to 19 min.", "r²SCAN+rVV10 relaxation in a fixed cell (110 atoms, 6 k-points, spin-polarised, cell with vacuum, 6 steps): 2.9 min on 32 vCPUs (AMD EPYC).", "r²SCAN+rVV10 single point, 8 runs (spin-polarised): from 4.7 min (22 atoms, 416 k-points) to 10 min (22 atoms, 372 k-points) on 16 vCPUs (Intel Xeon), summing to 59 min.", "Together these used 25 vCPU-hours.", "These runs were for 4 cuts of its faces together."]}}